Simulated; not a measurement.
{"material": "amorphous SiO₂/largely crystalline HfO₂ with an oxide layer of 50% Nb and 50% Sc", "family": "dipole layers between amorphous silica and largely crystalline hafnia", "design": {"dopant": "Sc", "codopant": "Nb", "share": 50}, "added_cations_1e14_per_cm2": {"Nb": 3.63, "Sc": 3.63}, "method": "Learned potentials made this structure. NEP89 quenched the two films, and PET-MAD relaxed them, and then, with every mass set to 25 u, melted the middle of the stack at 5000 K, held it at 3200 K for 4.5 ps, cooled it to 1400 K in 9 ps and then to 100 K, and relaxed it. r²SCAN at 500 eV (PAW, Γ point, dipole correction) then relaxed it for up to 12 steps, towards 0.12 eV/Å. Atoms tagged 0 stayed where the potentials put them, and those tagged 2 moved as one body. The undoped stacks' and crystalline oxides' values were calculated beforehand in the DFT code, with the same PAW files. A threshold shift is the vacuum step of a blank, which is the same stack with a layer of HfO₂, less this stack's.", "check_against_measurements": "This method missed its check: for six elements, differences between mean shifts were 0.32 V off, where 0.25 was allowed and predicting no change gives 0.44. That supports a large change's direction, and not its size. The other quantities are unchecked. No measured shift was compared for Nb. Measured with Sc alone, in other stacks: −0.05 V for a whole film of its oxide, with fixed charge taken out (Adachi et al., ECS Transactions 11(4), 157, 2007).", "limits": "There is no silicon channel, gate metal or fixed charge, and the layer was put at the interface by hand. The potentials have no explicit long-range electrostatics. PET-MAD's energies favour large dipoles more than r²SCAN's do, so it probably exaggerates differences between layers. The slab's free faces can set its gap. The melt's height is fixed by an assumed volume for each oxide, which the added thickness mostly repeats.", "note": "This is one small glass. Its step scatters from glass to glass by 0.6 to 1.2 V, depending on the layer, so only the mean of many is a prediction. A state's shares are as the DFT code divides it among the atoms, and another division would give other shares.", "zero_of_the_shifts": "The blank only adds HfO₂ to HfO₂, which should shift nothing, yet its vacuum step lies 0.26 ± 0.05 V from that of the stack with no layer, for an unknown cause. So the zero of these shifts is unsure by about that much, and those from the blank were mostly more negative than the measured ones. This layer's mean shift is negative from the blank and positive from the stack with no layer, so the calculation doesn't show which way it moves a threshold.", "threshold_shift_of_all_cells_V": {"mean": -0.1, "standard_error": 0.065, "cells": 128, "mean_from_the_stack_with_no_layer": 0.164}, "r2SCAN": {"vacuum_step_hafnia_less_silica_eV": -2.212, "slab_gap_eV": 3.463, "highest_filled_state_shares": {"O": 0.96, "Si": 0.02, "Hf": 0.01, "Sc": 0.01, "Nb": 0.0}, "lowest_empty_state_shares": {"O": 0.3, "Si": 0.0, "Hf": 0.04, "Sc": 0.01, "Nb": 0.65}, "threshold_shift_V": 0.641, "largest_force_left_eV_per_angstrom": 0.079, "dopants": {"Nb": {"effective_coordination_number": 4.73, "oxygen_bond_angstrom": 1.912, "share_of_its_oxygens_on_Si": 0.11, "share_of_its_oxygens_on_Hf": 0.61}, "Sc": {"effective_coordination_number": 4.2, "oxygen_bond_angstrom": 2.027, "share_of_its_oxygens_on_Si": 0.38, "share_of_its_oxygens_on_Hf": 0.5}}, "Si_O_Si_bridges": 43, "oxygens_on_one_Si": 10, "O_O_bonds": 0}, "structure_from_the_learned_potentials": {"cell_angstrom": [10.5, 10.5, 29.0], "elements": "O Si Si O O Si Si O O Si O O O O O O Si Si O O O O O Si O O O O O Si O O Si Si Si O O O O O Si O Si O O Si O Si O O O O O O Si Si Si O Si O Si O O O O O Si Si Si O O O O O O O Hf O O Hf Hf O Hf O Hf O O Hf O O O Hf O O Hf O Hf O O Hf O O O O Hf O O O Hf Hf O O O Hf O Hf O Hf O O O Hf O Hf O Hf O O O Hf O O Hf O O Hf O Hf O O O Hf O O O Sc Nb Nb O O Sc Nb O O O O O O Sc Sc O Nb O O O O O O", "tags": "011101101001001000001100111100000101100011010011010001100011010011011000122121121211212112122221111211222212211222212111211221121211122122112122111111111111111111111111", "positions_angstrom": [[3.617, 1.126, 7.231], [1.974, 3.185, 13.108], [6.535, 1.481, 10.736], [7.835, 0.904, 9.966], [2.63, 7.328, 5.405], [7.392, 6.057, 11.195], [0.921, 2.585, 10.2], [6.095, 4.151, 5.642], [0.989, 2.949, 14.424], [1.507, 3.139, 6.027], [9.418, 0.23, 5.858], [1.926, 8.239, 9.849], [2.141, 4.634, 5.788], [0.182, 6.115, 5.85], [6.095, 2.857, 10.0], [10.441, 2.784, 5.695], [6.279, 2.517, 5.832], [1.749, 6.162, 6.181], [7.219, 9.412, 6.71], [8.988, 1.961, 7.781], [3.235, 10.217, 12.321], [1.085, 2.782, 11.811], [2.459, 2.173, 5.131], [8.832, 9.543, 6.811], [7.028, 5.329, 12.566], [4.68, 8.37, 10.981], [8.346, 9.845, 12.705], [1.899, 7.32, 12.363], [9.32, 8.074, 6.415], [2.61, 7.685, 8.5], [4.846, 8.746, 6.171], [6.202, 2.205, 7.431], [6.778, 5.261, 6.632], [8.974, 8.445, 12.262], [9.443, 6.507, 6.786], [10.415, 1.352, 9.898], [5.32, 0.402, 10.619], [1.699, 2.822, 7.622], [9.465, 6.393, 8.418], [7.808, 2.2, 5.38], [1.014, 7.672, 11.065], [6.021, 6.196, 10.329], [3.26, 8.761, 5.948], [0.376, 6.262, 10.618], [5.09, 1.649, 5.115], [9.194, 1.832, 6.156], [2.438, 2.059, 9.752], [4.659, 9.832, 11.664], [9.324, 9.931, 8.31], [8.498, 5.108, 10.442], [3.969, 6.852, 8.814], [2.619, 8.9, 7.426], [6.53, 4.688, 8.132], [10.344, 8.722, 11.414], [2.224, 6.268, 13.538], [3.077, 2.262, 8.258], [6.088, 8.315, 7.078], [6.265, 6.781, 6.587], [9.907, 5.388, 9.686], [0.21, 3.952, 9.567], [3.602, 1.123, 5.6], [3.754, 6.705, 13.98], [8.343, 5.433, 6.287], [1.749, 6.509, 7.788], [6.793, 1.88, 12.293], [7.953, 7.575, 11.331], [5.746, 3.326, 8.509], [9.142, 0.902, 9.019], [5.18, 7.428, 9.762], [5.972, 8.356, 8.71], [3.092, 10.142, 5.098], [4.138, 3.494, 8.358], [6.541, 8.306, 17.913], [0.264, 7.905, 21.879], [0.313, 9.656, 23.834], [1.784, 0.974, 18.241], [1.679, 9.654, 22.359], [3.815, 4.712, 18.938], [7.835, 10.047, 16.068], [6.928, 2.647, 22.377], [2.215, 9.651, 17.233], [5.516, 0.902, 21.889], [8.167, 2.567, 18.37], [3.845, 7.39, 19.362], [9.519, 4.398, 23.469], [5.913, 3.44, 14.769], [8.371, 9.652, 23.899], [10.482, 4.477, 19.682], [1.121, 9.664, 20.235], [8.039, 4.397, 22.09], [1.463, 2.714, 20.216], [6.927, 6.148, 22.377], [3.114, 9.652, 23.893], [8.373, 6.152, 23.899], [1.678, 2.653, 22.356], [0.28, 9.698, 16.531], [5.633, 7.936, 19.661], [6.014, 5.98, 16.044], [3.331, 7.917, 16.857], [6.931, 9.649, 22.373], [5.428, 8.718, 15.482], [4.514, 10.203, 18.185], [5.557, 2.648, 23.849], [5.512, 4.397, 21.891], [1.677, 6.154, 22.359], [2.794, 7.905, 22.075], [9.438, 6.201, 19.963], [8.042, 7.899, 22.086], [9.518, 7.9, 23.469], [5.49, 4.19, 19.772], [6.529, 6.101, 19.957], [5.513, 7.893, 21.89], [8.372, 2.647, 23.902], [9.52, 0.901, 23.468], [5.558, 6.146, 23.85], [3.865, 0.534, 14.059], [0.262, 4.403, 21.877], [5.557, 0.893, 19.668], [1.33, 4.466, 18.135], [9.284, 7.572, 13.577], [0.315, 2.654, 23.834], [2.69, 2.908, 18.445], [6.796, 2.567, 20.206], [4.261, 4.402, 23.471], [5.557, 9.65, 23.84], [2.643, 6.311, 18.192], [4.235, 2.4, 19.728], [2.796, 0.902, 22.073], [8.566, 1.988, 14.104], [4.261, 7.901, 23.471], [8.943, 4.585, 14.74], [1.255, 7.869, 18.125], [0.333, 0.988, 19.726], [2.792, 4.406, 22.075], [0.314, 6.152, 23.835], [5.106, 4.057, 16.388], [0.267, 0.907, 21.877], [4.262, 0.9, 23.47], [5.56, 0.736, 15.372], [9.502, 2.638, 19.853], [8.044, 0.9, 22.082], [0.233, 7.803, 19.841], [3.115, 2.653, 23.886], [3.115, 6.155, 23.89], [9.015, 8.422, 18.978], [9.746, 6.498, 15.02], [5.917, 10.033, 16.785], [4.559, 7.037, 15.627], [3.574, 5.484, 16.491], [6.434, 9.686, 20.317], [8.187, 6.473, 18.369], [9.741, 2.955, 15.088], [8.873, 4.535, 18.265], [3.725, 2.7, 16.815], [1.176, 6.315, 14.758], [6.708, 1.042, 18.016], [3.262, 2.296, 13.451], [9.307, 0.439, 18.512], [7.206, 3.626, 13.401], [7.223, 0.369, 13.798], [9.046, 7.388, 16.704], [9.145, 9.344, 17.249], [5.512, 10.037, 13.07], [2.345, 4.747, 12.981], [6.37, 3.798, 17.971], [1.476, 6.128, 20.168], [2.783, 10.282, 15.502], [9.447, 2.396, 16.791]]}, "structure_after_r2SCAN": {"cell_angstrom": [10.5, 10.5, 29.0], "elements": "O Si Si O O Si Si O O Si O O O O O O Si Si O O O O O Si O O O O O Si O O Si Si Si O O O O O Si O Si O O Si O Si O O O O O O Si Si Si O Si O Si O O O O O Si Si Si O O O O O O O Hf O O Hf Hf O Hf O Hf O O Hf O O O Hf O O Hf O Hf O O Hf O O O O Hf O O O Hf Hf O O O Hf O Hf O Hf O O O Hf O Hf O Hf O O O Hf O O Hf O O Hf O Hf O O O Hf O O O Sc Nb Nb O O Sc Nb O O O O O O Sc Sc O Nb O O O O O O", "tags": "011101101001001000001100111100000101100011010011010001100011010011011000122121121211212112122221111211222212211222212111211221121211122122112122111111111111111111111111", "positions_angstrom": [[3.617, 1.126, 7.231], [2.047, 3.17, 13.067], [6.539, 1.474, 10.717], [7.842, 0.897, 9.962], [2.63, 7.328, 5.405], [7.41, 6.047, 11.188], [0.934, 2.583, 10.185], [6.095, 4.151, 5.642], [1.082, 2.933, 14.396], [1.507, 3.139, 6.027], [9.418, 0.23, 5.858], [1.928, 8.24, 9.843], [2.141, 4.634, 5.788], [0.182, 6.115, 5.85], [6.1, 2.858, 10.001], [10.441, 2.784, 5.695], [6.279, 2.517, 5.832], [1.749, 6.162, 6.181], [7.219, 9.412, 6.71], [8.988, 1.961, 7.781], [3.268, 10.185, 12.338], [1.118, 2.785, 11.796], [2.459, 2.173, 5.131], [8.832, 9.543, 6.811], [7.066, 5.323, 12.57], [4.704, 8.35, 10.983], [8.378, 9.8, 12.716], [1.978, 7.291, 12.327], [9.32, 8.074, 6.415], [2.61, 7.685, 8.5], [4.846, 8.746, 6.171], [6.202, 2.205, 7.431], [6.778, 5.261, 6.632], [9.014, 8.407, 12.266], [9.443, 6.507, 6.786], [10.416, 1.356, 9.899], [5.322, 0.397, 10.609], [1.699, 2.822, 7.622], [9.465, 6.393, 8.418], [7.808, 2.2, 5.38], [1.045, 7.654, 11.066], [6.041, 6.191, 10.324], [3.26, 8.761, 5.948], [0.375, 6.257, 10.63], [5.09, 1.649, 5.115], [9.194, 1.832, 6.156], [2.445, 2.042, 9.746], [4.684, 9.812, 11.651], [9.324, 9.931, 8.31], [8.512, 5.089, 10.441], [3.969, 6.852, 8.814], [2.619, 8.9, 7.426], [6.53, 4.688, 8.132], [10.394, 8.709, 11.453], [2.324, 6.243, 13.496], [3.077, 2.262, 8.258], [6.088, 8.315, 7.078], [6.265, 6.781, 6.587], [9.917, 5.386, 9.681], [0.226, 3.954, 9.563], [3.602, 1.123, 5.6], [3.854, 6.677, 13.936], [8.343, 5.433, 6.287], [1.749, 6.509, 7.788], [6.819, 1.858, 12.275], [7.997, 7.555, 11.319], [5.746, 3.326, 8.509], [9.147, 0.901, 9.013], [5.19, 7.415, 9.753], [5.972, 8.356, 8.71], [3.092, 10.142, 5.098], [4.138, 3.494, 8.358], [6.687, 8.197, 17.909], [0.378, 7.81, 21.852], [0.426, 9.561, 23.807], [1.928, 0.891, 18.217], [1.792, 9.559, 22.332], [3.965, 4.63, 18.884], [7.957, 9.973, 16.079], [7.041, 2.552, 22.35], [2.363, 9.563, 17.218], [5.63, 0.807, 21.862], [8.298, 2.479, 18.347], [3.974, 7.305, 19.337], [9.633, 4.303, 23.442], [6.034, 3.313, 14.756], [8.485, 9.557, 23.872], [10.616, 4.385, 19.653], [1.274, 9.57, 20.213], [8.152, 4.302, 22.064], [1.602, 2.63, 20.191], [7.041, 6.053, 22.35], [3.228, 9.557, 23.866], [8.487, 6.056, 23.872], [1.792, 2.558, 22.329], [0.42, 9.617, 16.498], [5.759, 7.844, 19.638], [6.128, 5.88, 15.99], [3.492, 7.84, 16.836], [7.044, 9.554, 22.346], [5.618, 8.611, 15.46], [4.644, 10.109, 18.176], [5.671, 2.552, 23.823], [5.625, 4.302, 21.864], [1.791, 6.059, 22.332], [2.907, 7.809, 22.048], [9.587, 6.119, 19.944], [8.155, 7.804, 22.059], [9.631, 7.805, 23.442], [5.627, 4.096, 19.732], [6.663, 6.011, 19.934], [5.627, 7.798, 21.863], [8.486, 2.552, 23.876], [9.633, 0.806, 23.441], [5.672, 6.051, 23.823], [3.927, 0.516, 14.038], [0.375, 4.308, 21.85], [5.684, 0.798, 19.634], [1.463, 4.379, 18.108], [9.32, 7.511, 13.564], [0.428, 2.558, 23.808], [2.83, 2.825, 18.417], [6.928, 2.479, 20.186], [4.374, 4.306, 23.444], [5.67, 9.555, 23.813], [2.79, 6.226, 18.144], [4.379, 2.322, 19.689], [2.909, 0.807, 22.046], [8.659, 1.956, 14.027], [4.374, 7.805, 23.444], [9.04, 4.537, 14.71], [1.392, 7.77, 18.085], [0.485, 0.895, 19.696], [2.905, 4.311, 22.048], [0.427, 6.056, 23.808], [5.232, 3.98, 16.355], [0.38, 0.812, 21.85], [4.375, 0.805, 23.443], [5.646, 0.645, 15.368], [9.652, 2.536, 19.811], [8.158, 0.805, 22.056], [0.39, 7.711, 19.809], [3.228, 2.558, 23.859], [3.228, 6.06, 23.863], [9.172, 8.338, 18.961], [9.854, 6.445, 14.983], [6.045, 9.942, 16.754], [4.689, 6.96, 15.58], [3.685, 5.407, 16.431], [6.56, 9.597, 20.296], [8.326, 6.404, 18.369], [9.83, 2.902, 15.035], [8.99, 4.451, 18.27], [3.847, 2.618, 16.779], [1.284, 6.295, 14.723], [6.848, 0.939, 18.013], [3.337, 2.274, 13.394], [9.466, 0.334, 18.493], [7.284, 3.599, 13.355], [7.267, 0.368, 13.763], [9.176, 7.311, 16.692], [9.293, 9.26, 17.226], [5.555, 10.021, 13.045], [2.439, 4.725, 12.938], [6.496, 3.696, 17.935], [1.618, 6.033, 20.146], [2.909, 10.212, 15.5], [9.515, 2.323, 16.736]]}, "run_times": ["melt and quench of 2 cells with the learned potential PET-MAD, 64 runs (168 atoms): 2,104 to 5,550 s each on 4 vCPUs (AMD EPYC, Intel Xeon).", "r²SCAN relaxation, 128 runs (168 atoms): 101 to 1,248 s each on 16 vCPUs (AMD EPYC, Intel Xeon).", "HSE06 single point, 4 runs (168 atoms): 422 to 907 s each on 16 vCPUs (AMD EPYC, Intel Xeon)."]}